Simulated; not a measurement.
{"formula": "YBiSe3", "space_group": "P2_1/m", "property": "large polarons", "method": {"name": "r²SCAN+rVV10, by Fröhlich's model and Feynman's solution of it, from the band masses, the Born charges and the vibrations at Γ, with the response to a field in r²SCAN", "program": "dft", "known_error": "In our tests on six simple semiconductors and halides, the electrons' coupling lay within 20% of the value that follows from measurements in five (listed by Devreese, arXiv:cond-mat/0004497) and was half of it in CuCl (whose measured phonon we took from memory), and holes, edges of d or f bands and compounds of Pb, Bi or Po weren't tested."}, "notes": ["Spin–orbit coupling is left out. Where an edge is made of the levels of Bi or Se, other than s levels, it can change that carrier's mass severalfold, and the other values change with the mass.", "Masses are in electron masses, at the polar phonons' energy from each band edge, and α is the Fröhlich coupling. The model leaves out short-range forces, which can trap a carrier whatever its α.", "Here k is in the reciprocal vectors of the cell that is given.", "The remaining notes are on the crystal's structure and ground state.", "Without spin–orbit coupling, the gap in r²SCAN+rVV10 of a compound of Pb, Bi or Po can be far wider than the real one, as it is in PbTe and Bi₂Te₃.", "With spin–orbit coupling a gap in r²SCAN+rVV10 is usually too narrow, so it needn't be nearer the real one than the gap without."], "structure": {"cell": {"a": 7.117, "b": 4.118, "c": 10.389, "beta": 100.81}, "sites": [["Y", "2e", 0.235, 0.25, 0.4784], ["Bi", "2e", 0.3505, 0.25, 0.8555], ["Se", "2e", 0.5559, 0.25, 0.3531], ["Se", "2e", 0.748, 0.25, -0.0154], ["Se", "2e", 0.9761, 0.25, 0.6638]], "relaxed_in": "r²SCAN+rVV10", "starting_structure": "a calculated one from the Alexandria database"}, "values": {"electron_frohlich_coupling": null, "electron_polaron_binding_meV": null, "electron_polaron_mass_m_e": null, "hole_frohlich_coupling": 1.87, "hole_polaron_binding_meV": 40, "hole_polaron_mass_m_e": 1.0, "mean_longitudinal_polar_phonon_meV": 21}, "ground_state": {"method": "r²SCAN+rVV10", "program": "dft", "energy_above_hull_meV_per_atom": 36, "magnetic_order": "none"}, "notes_on_the_results": {"notes": ["ε∞ is 8.72 and ε₀ is 27.5, and 1/ε∞ − 1/ε₀, as a mean over directions, is 0.0761. The longitudinal polar modes that screen most lie between 10 and 29 meV.", "Electrons, at a point near k = (0.08, 0, −0.03): the conductivity mass is 0.75, and α uses ⟨√m⟩² = 1.1. Summed over the polar modes, α is 2.12, and with a mean phonon of 21 meV the length √(ħ/2mω) is 12.7 Å. The polaron is bound by 45.4 meV, and its mass is 1.3. With the band's anisotropy, the coupling adds to the polaron's mass, to first order, as α = 2.66 would in a round band. By direction and band, the masses run from about 0.65 to 7.7 or more, so one mass stands for them only roughly. At 0.43 Å⁻¹ from this edge the band is still within 0.02 eV of it, where even the heaviest fitted mass would put it 0.09 eV away. So the band is flatter along that way than the model takes it to be, or has another valley there, and these carriers' values are rough. None of these numbers for the electrons counts as a value, since their band is so far from a parabola that the conductivity mass may be far too light.", "Holes, at a point near k = (0, 0.05, 0.5): the conductivity mass is 0.63, and α uses ⟨√m⟩² = 0.88. Summed over the polar modes, α is 1.87, and with a mean phonon of 21 meV the length √(ħ/2mω) is 14.4 Å. The polaron is bound by 39.9 meV, and its mass is 1.0. With the band's anisotropy, the coupling adds to the polaron's mass, to first order, as α = 2.60 would in a round band. By direction and band, the masses run from about 0.26 to 3.2 or more, so one mass stands for them only roughly.", "Each band within 0.12 eV of an edge is calculated out to 0.4 Å⁻¹ from it, and interpolated smoothly between the calculated directions. The conductivity mass is from the carriers' mean squared speed in those bands, by Boltzmann's weights. Their kT is set to two fifths of the phonons' energy, so that a parabolic band's current would be carried at that energy.", "For the coupling and the range of masses, a band is taken as a parabola in each direction, which understates α and the polaron's mass where it flattens further out. Where it doesn't reach the phonons' energy, the parabola is fitted where it comes nearest to that, and is rough. In the coupling, a split-off band counts by its Boltzmann factor at 300 K, or is left out if it's over 0.04 eV away and flat in some direction. A polaron's mass is the conductivity mass times the factor that Feynman's whole solution gives for the ellipsoid that best fits its band."]}, "run_times": {"this_property": ["r²SCAN+rVV10 finite-difference Γ-point phonons with their ground state (10 atoms, 48 k-points): 97 s on 16 vCPUs (Intel Xeon).", "r²SCAN DFPT permittivity and Born charges with their ground state (10 atoms, 48 k-points, further k-points of its own for the field's response): 46 s on 16 vCPUs (AMD EPYC).", "r²SCAN+rVV10 single point with band energies, 2 runs (10 atoms, 36 k-points, bands at 197 k-points): 16 to 27 s each on 16 vCPUs (Intel Xeon).", "r²SCAN+rVV10 single point with band energies, 2 runs (10 atoms, 36 k-points, bands at 1 k-point): 11 to 13 s each on 4 vCPUs (Intel Xeon).", "r²SCAN+rVV10 single point with band energies (10 atoms, 36 k-points, bands at 197 k-points): 52 s on 4 vCPUs (Intel Xeon).", "Together these used 55 vCPU-minutes."]}}